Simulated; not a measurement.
{"formula": "ZnSe", "space_group": "P6_3mc", "property": "relaxed structure and formation energy", "method": {"name": "r²SCAN", "program": "dft", "known_error": "On compounds other than oxides and halides in our tests, it missed measured formation enthalpies by 0.06 eV per atom and volumes by 1.6% on average. Its competing phases and elements may have used any of our builds. Put on one zero, their energies agreed within 0.13 meV per atom in nine of ten, but about one magnetic run in fifty ended in another state."}, "notes": ["A learned potential took the relaxation's first steps, and DFT finished it. No distortion of lower symmetry was looked for, except any that an order of spins or orbitals brings, so the crystal may be unstable against one.", "The hull is built from a list of measured and predicted phases of these elements, in the same method. Most of those were relaxed by a learned potential and then loosely by DFT, which in a few left the potential's cell as it was.", "A label such as Zn1 counts that element's sites, in the structure's order.", "A crystal with this formula and space group has been made, but this one began from another, predicted structure, and needn't have the same arrangement of atoms.", "The formation energy is relative to hcp Zn and trigonal Se.", "The gap in r²SCAN is typically 20 to 30% too narrow, by our tests."], "structure": {"cell": {"a": 4.005, "c": 32.732}, "sites": [["Zn", "2a", 0, 0, 0], ["Zn", "2a", 0, 0, 0.2003], ["Zn", "2b", "1/3", "2/3", 0.1001], ["Zn", "2b", "1/3", "2/3", 0.4001], ["Zn", "2b", "1/3", "2/3", 0.8002], ["Se", "2a", 0, 0, 0.075], ["Se", "2a", 0, 0, 0.2752], ["Se", "2b", "1/3", "2/3", 0.1752], ["Se", "2b", "1/3", "2/3", 0.475], ["Se", "2b", "1/3", "2/3", 0.8751]], "relaxed_in": "r²SCAN", "before_relaxation": {"source": "a guess, made by putting other elements into another crystal's structure, and relaxing or resizing it with learned potentials", "space_group": "P6_3mc", "cell": {"a": 4.007, "c": 32.748}, "sites": [["Zn", "2a", 0, 0, 0], ["Zn", "2a", 0, 0, 0.2005], ["Zn", "2b", "1/3", "2/3", 0.1002], ["Zn", "2b", "1/3", "2/3", 0.4001], ["Zn", "2b", "1/3", "2/3", 0.8002], ["Se", "2a", 0, 0, 0.0749], ["Se", "2a", 0, 0, 0.2753], ["Se", "2b", "1/3", "2/3", 0.1753], ["Se", "2b", "1/3", "2/3", 0.475], ["Se", "2b", "1/3", "2/3", 0.8751]]}}, "values": {"formation_energy_eV_per_atom": -0.85, "energy_above_hull_meV_per_atom": 0, "cohesive_energy_eV_per_atom": 2.85, "band_gap_eV": 1.88, "gap_is_direct": true, "least_direct_gap_eV": 1.88, "density_g_per_cm3": 5.27, "volume_Å3_per_atom": 22.74, "magnetic_order": "none", "dimensions_of_bonding": 3, "is_polar": true, "nearest_neighbours_Å": {"Zn–Se": 2.45}, "neighbours": {"Zn1, Zn2, Zn3, Zn4 and Zn5": "4 Se at 2.45 to 2.46 Å [ZnSe₄ tetrahedron]", "Se1, Se2, Se3, Se4 and Se5": "4 Zn at 2.45 to 2.46 Å"}, "lowest_mixture_of_other_formulas": [{"formula": "ZnSe2", "space_group": "Pa-3", "share_of_atoms": 0.75, "formation_energy_eV_per_atom": -0.432, "structure_is_from": "the Materials Project"}, {"formula": "Zn", "share_of_atoms": 0.25}], "energy_above_that_mixture_meV_per_atom": -526}, "measured": ["Measured on ZnSe (F-43m): band gap 2.7 eV (bulk).", "Measured on ZnSe (zincblende, F-43m): band gap 2.67 eV.", "Measured on ZnSe (F-43m): band gap 2.6 eV (300 K).", "Measured on ZnSe (zincblende, F-43m): band gap 2.7 eV (298 K).", "Measured on ZnSe (F-43m): band gap 2.67 eV (300 K, direct).", "Measured on ZnSe (sphalerite, F-43m): band gap 2.58 eV (at Γ).", "Measured on ZnSe (zincblende, F-43m): cohesive energy 2.7 eV per atom.", "Measured on ZnSe (F-43m): cohesive energy 2.58 eV per atom (bulk 3D crystal).", "Measured on ZnSe (F-43m): cohesive energy 2.58 eV per atom (heats of formation).", "Measured on ZnSe (F-43m): density 5.26 g/cm³ (300 K).", "Measured on ZnSe (cubic, F-43m): density 5.262 g/cm³ (single crystal, 298 K).", "Measured on ZnSe (cubic, F-43m): density 5.266 g/cm³ (300 K).", "Measured on ZnSe (F-43m): formation enthalpy -163 kJ/mol (298 K).", "Measured on ZnSe (F-43m): formation enthalpy -163 kJ/mol, or -0.8447 eV/atom (298 K).", "Measured on ZnSe (F-43m): formation enthalpy -38 kcal/mol (298 K).", "Measured on ZnSe (F-43m): volume 22.76 Å³/atom (diffraction).", "Measured on ZnSe (F-43m): volume 22.55 Å³/atom (diffraction)."], "notes_on_the_results": {"notes": ["Through its 4 Se, each Zn shares corners with 12 Zn (Zn–Se–Zn 109 to 110°).", "Another structure of this formula, a measured one (COD 9008857) in space group F-43m, lies 1 meV per atom below the crystal, which counts as a tie, and has nearly the same volume.", "The relaxed crystal is itself among the listed phases.", "No moments survive from a start with parallel spins.", "The band gap is direct, at Γ."]}, "run_times": {"relaxation_and_ground_state": ["The learned potential PET-MAD, first guess at the structure, which DFT may not use (20 atoms): 10 s on 4 vCPUs (AMD EPYC).", "r²SCAN single point, 2 runs (20 atoms): 29 s (36 k-points, spin-polarised) and 43 s (162 k-points) on 4 vCPUs (AMD EPYC).", "r²SCAN relaxation (20 atoms, 36 k-points, 3 steps): 24 s on 4 vCPUs (AMD EPYC).", "r²SCAN single point with band energies (20 atoms, 36 k-points, bands at 32 k-points): 15 s on 16 vCPUs (AMD EPYC).", "r²SCAN single point with band energies (20 atoms, 36 k-points, bands at 3 k-points): 19 s on 4 vCPUs (AMD EPYC).", "Together these used 12 vCPU-minutes."]}}